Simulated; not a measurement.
{"formula": "C2H6O", "space_group": "Pc", "property": "lattice thermal conductivity", "of": {"temperature_K": 600}, "method": {"name": "the phonons' Boltzmann equation with three-phonon, four-phonon and isotope scattering, and wave-like tunnelling between branches, on forces from r²SCAN+rVV10", "program": "The DFT code, phono3py 4.13 and FourPhonon 1.3, with our own scripts for the force constants", "known_error": "In our tests near 300 K, some in PBEsol, crystals that were too anharmonic for this method or had imaginary modes came out at 0.3 to 4 times the measured value."}, "notes": ["An element's sites are numbered in the order in which the structure lists them.", "Wavevectors q are in the reciprocal axes of the conventional cell.", "The remaining notes are on the crystal's structure and ground state.", "In a crystal of molecules, the gap in r²SCAN+rVV10 was typically 35 to 45% narrower than by G₀W₀ in our tests."], "caution": "Some of these results are doubtful; see the notes after them.", "structure": {"cell": {"a": 5.21, "b": 6.717, "c": 8.084, "beta": 104.67}, "sites": [["C", "2a", 0, 0.1932, 0], ["C", "2a", 0.2057, 0.2288, 0.9004], ["C", "2a", 0.5251, 0.2353, 0.5475], ["C", "2a", 0.5801, 0.2722, 0.3755], ["H", "2a", 0.0588, 0.0699, 0.0898], ["H", "2a", 0.1426, 0.3463, 0.8054], ["H", "2a", 0.2352, 0.0934, 0.8328], ["H", "2a", 0.3136, 0.211, 0.5329], ["H", "2a", 0.3959, 0.2716, 0.9859], ["H", "2a", 0.4596, 0.3962, 0.31], ["H", "2a", 0.585, 0.364, 0.6312], ["H", "2a", 0.5283, 0.1407, 0.2933], ["H", "2a", 0.6352, 0.1054, 0.6091], ["H", "2a", 0.8092, 0.1523, 0.913], ["H", "2a", 0.8933, 0.3342, 0.2876], ["H", "2a", 0.9301, 0.481, 0.0242], ["O", "2a", 0.8565, 0.3148, 0.4006], ["O", "2a", 0.9677, 0.3625, 0.0994]], "relaxed_in": "r²SCAN+rVV10", "starting_structure": "a measured one from the Crystallography Open Database"}, "values": {"conductivity_W_per_m_K": null}, "ground_state": {"method": "r²SCAN+rVV10", "program": "dft", "energy_above_hull_meV_per_atom": 95, "magnetic_order": "none"}, "notes_on_the_results": {"notes": ["The conductivity isn't settled, since at 600 K the calculated widths of its phonons are on average 75.7% of their frequencies, counting none as over 100%, and we trust this perturbation theory only up to 8%. Without four-phonon scattering, whose calculated rates are unsure once they are so high, the mean width would be 15.4%. The fitted force constants give no imaginary phonon.", "Much of the heat would pass by tunnelling between modes, which this method overestimates in a crystal of weakly bound layers, chains or molecules. The solution itself came to 10.8 W/(m K), as a mean over directions. That and the figures below may be far off, and count as no values. In our tests, crystals that were too anharmonic mostly came out at 0.4 to 0.9 times their measured conductivities, but CuI at 4 times. The force constants were fitted to the forces in 142 randomly displaced supercells, with Born charges found by perturbation theory with r²SCAN.", "By direction, the solution came to 9.25 W/(m K) along a, 12.5 along b and 9.14 along c, and its principal values are 7.19, 12.5 and 12.6. The lowest lies 37° from c. The lowest isn't settled, since much of it is tunnelling between modes, which this method overestimates across weakly bound layers or chains. The middle principal value, 12.5, may be too high, since 100% of it is tunnelling between modes, which this method overestimates across weakly bound chains or molecules.", "The heat capacity is 2.98 MJ/(m³ K). In displacements as large as classical thermal motion's, the cubic forces are 20% of the harmonic ones. The strongest bonds set that figure, which says little of a loosely held atom. Over all the modes, most of which carry little heat, the phonons' widths are on average 75.7% of their frequencies, and would be 15.4% without four-phonon scattering. Four-phonon collisions make 85% of the scattering of those that carry the heat.", "Half of the heat is carried by phonons below 37 cm⁻¹, and nine tenths below 471, in a spectrum that reaches 3327 and whose widest gap runs from 1515 to 2985. Half is carried by free paths of over 0.09 nm, in modes that hold 0.40% of the heat capacity. Half is carried by phonons that are faster than 2.0 km/s, and half by those that live longer than 0.05 ps. These medians follow whichever modes still carry the heat, so more scattering can raise them.", "By frequency, in steps of 200 cm⁻¹ from zero, the shares of the heat are 84, 2, 6, 0, 2 and 2%, with 3% above 1200. By branch, counted from the lowest at each wavevector, the first 6 carry 27, 25, 16, 3, 1 and 1%, and the other 102 together 27%.", "These are the 8 modes with the largest shares of the heat on this mesh of 175 wavevectors, each with its number of equivalent wavevectors, its frequency, speed and lifetime, and their joint share: branch 2 at q = (0, 0, 1/5), ×2, 20 cm⁻¹, 2.4 km/s, 0.27 ps, 8.0%; branch 3 at q = (1/7, 0, 0), ×2, 37 cm⁻¹, 3.7 km/s, 0.06 ps, 4.8%; branch 3 at q = (0, 1/5, 0), ×2, 37 cm⁻¹, 3.3 km/s, 0.06 ps, 4.3%; branch 1 at q = (1/7, 0, 0), ×2, 22 cm⁻¹, 2.4 km/s, 0.12 ps, 4.3%; branch 1 at q = (0, 1/5, 2/5), ×4, 37 cm⁻¹, 1.6 km/s, 0.18 ps, 4.0%; branch 1 at q = (0, 1/5, 0), ×2, 12 cm⁻¹, 1.5 km/s, 0.26 ps, 3.7%; branch 1 at q = (1/7, 0, −1/5), ×2, 26 cm⁻¹, 2.3 km/s, 0.12 ps, 3.6%; branch 2 at q = (2/7, 0, −1/5), ×2, 46 cm⁻¹, 2.2 km/s, 0.17 ps, 3.5%. The modes nearest Γ also stand for the longer waves that the mesh misses, so their shares, and those of the lowest frequencies, depend on the mesh. The four-phonon rates are sampled at random, so the lifetime and share of a mode that is scattered mostly that way can be far off.", "It would be 1% higher without four-phonon scattering, the same with one isotope of each element, and the same by relaxation times. Tunnelling between modes gives 100% of it, or 11 W/(m K), which is left out of the shares of the heat above. In grains of 100 nm, whose walls scatter every phonon, it is 10.8 W/(m K), or 100% as much. That includes 11 W/(m K) of tunnelling, which was calculated again with the walls' scattering added to the modes' widths. Of the heat in those grains, tunnelling aside, half is carried below 37 cm⁻¹ and nine tenths below 471, and the lowest three branches carry 68%. Tunnelling isn't calculated again for the mean values without four-phonon scattering and with one isotope of each element, but is held at 11 W/(m K).", "By the fitted force constants, the lowest optical mode at Γ is 52 cm⁻¹, with 57% of its kinetic energy on C (26% on C3 and 17% on C4), 27% on O (18% on O1) and 16% on H; and the lowest mode of the waves that double the cell, at q = (0, 1/2, 0), is 30 cm⁻¹, with 48% of its kinetic energy on O (25% on O1 and 23% on O2), 39% on C (14% on C4 and 12% on C3) and 13% on H. Under 40 cm⁻¹ the fit can be off by tens of cm⁻¹, and can hide a weak instability. A mode can be low because its atoms are heavy, so these shares needn't show which atom is held most loosely.", "At 600 K its phonons are strongly damped. Heat then also shifts their frequencies, which is left out, and can change the value by a third or more. The crystal is taken as perfectly ordered, and any mixing of its elements on one kind of site, as in a solid solution, would usually lower the conductivity, and greatly if their masses differ widely. The widths and the four-phonon share may be too high, and the conductivity too low, since the crystal has stiff bonds, with phonons up to 3327 cm⁻¹, and where such bonds swing, as in a molecular ion, this method can overstate four-phonon scattering. Hydrogen's zero-point motion is large, and its effect on the force constants is left out. In our test, r²SCAN gave LiH 1.5 times its measured conductivity, and NaH 3 times a pressed pellet's.", "In its harmonic spectrum, by frozen waves, a mode at Γ or on the zone's boundary is too soft, beside the calculation's noise, to be sure of its frequency or that it's real.", "The remaining notes are on the crystal's structure and ground state.", "Its volume ends 8% smaller than in the measured structure from which it began. The calculation leaves out thermal and zero-point expansion."]}, "run_times": {"this_property": ["Drawing of randomly displaced supercells: 9 s on 4 vCPUs (Intel Xeon).", "r²SCAN+rVV10 single point, 146 runs: from 3 s (108 atoms, 4 k-points) to 25 s (180 atoms, 6 k-points) on 16 vCPUs, summing to 21 min.", "r²SCAN DFPT permittivity and Born charges with their ground state (36 atoms, 36 k-points, further k-points of its own for the field's response): 8 s on 16 vCPUs (AMD EPYC).", "phono3py and FourPhonon, phonon Boltzmann transport with three-phonon scattering and randomly sampled four-phonon processes, after a fit of force constants to given forces (36 atoms, 175 three-phonon q-points): 34 min on 32 vCPUs (AMD EPYC).", "Together these used 24 vCPU-hours."]}}